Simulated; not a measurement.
{"formula": "Ba2TiSi2O8", "space_group": "P4bm", "property": "point defect", "of": {"defect": "interstitial O"}, "method": {"name": "r²SCAN supercell at one k-point, searched from several starting structures in PBEsol, relaxed in VASP, given its energies by single points in our DFT code, corrected for its size, and set against HSE06's band edges", "program": "VASP 6.6.1 for the supercells' structures, with our DFT code for their energies, our DFT code for the band edges and the permittivity, and pydefect 0.10.1 for the correction", "known_error": "This sort of defect wasn't checked systematically, but donors' levels deeper than 0.1 eV were 0.4 eV from measured ones on average, and anion vacancies' 0.6 eV; formation energies were 0.5 eV off for Schottky and Frenkel pairs, nearly all in halides, and a like calculation of neutral oxygen vacancies was 0.8 eV off. All those tests but the oxygen vacancies' had VASP's energies for the supercells, and not our DFT code's. The cells weren't relaxed again in our DFT code, which would usually change the energies only slightly. A capture's relaxation and emission peak are more sensitive to that."}, "notes": ["Charges from +2 to −2 were calculated, in a supercell of 52 atoms whose images lie 10.0 Å apart. There, at one mean-value k-point, away from Γ, VASP relaxed 18 defect structures with PBEsol, and then, with r²SCAN, the best at each charge that the defect held. A relaxation stops, often at its first step in the second functional, once it is predicted to gain under 4 meV more in the first or 8 meV in the second, and that gain is counted. One that runs out of steps may have up to 50 meV left. The size correction (after Kumagai and Oba) uses a static permittivity of 8.1 to 16.4 by axis.", "Each charge's spin was chosen at a k-point that splits degenerate levels, and in PBEsol unless another came close there, so a higher one may be the true one. Only its likeliest places were calculated, so a lower one may have been missed. Only the nearest neighbours are listed, so longer bonds may be left out. In such a compound of Ti, HSE06's gap may be too wide as well as too narrow, and the levels' depths err with it. The edges' error also passes into the formation energies of charged states, and of those with a shallow or localised carrier.", "The remaining notes are on the crystal's structure and ground state.", "In a wide-gap oxide of Ti, V, Nb, Ta, Mo or W, the gap in r²SCAN is typically 0 to 15% below the measured edge of absorption, by our tests."], "structure": {"cell": {"a": 8.552, "c": 5.214}, "sites": [["Ba", "4c", 0.1731, 0.6731, 0], ["Ti", "2a", 0, 0, 0.4596], ["Si", "4c", 0.3719, 0.8719, 0.4831], ["O", "2a", 0, 0, 0.7833], ["O", "2b", 0.5, 0, 0.3673], ["O", "4c", 0.3736, 0.8736, 0.7884], ["O", "8d", 0.0772, 0.2073, 0.3518]], "relaxed_in": "r²SCAN", "starting_structure": "a measured one from the Crystallography Open Database"}, "values": {"host_band_gap_eV": 5.85, "stable_charges": [2, 0, -2], "transition_levels": [{"charges": "+2/0", "above_valence_band_eV": 1.65, "below_conduction_band_eV": 4.2}, {"charges": "0/-2", "above_valence_band_eV": 3.39, "below_conduction_band_eV": 2.46}], "formation_energy_with_fermi_level_at_valence_band_top_eV": {"+2": -1.85, "+1": 0.22, "0": 1.45, "-1": 5.6, "-2": 8.23}, "formation_energy_with_fermi_level_in_mid_gap_eV": 1.45, "growth_for_these_energies": {"favours_the_defect": "most", "chemical_potentials_from_elements_at_0_K_eV": {"O": -1.1}, "in_equilibrium_with": ["O₂ gas at 1000 K and 1 bar"]}, "opposite_growth": {"chemical_potentials_from_elements_at_0_K_eV": {"O": -4.57}, "in_equilibrium_with": ["solid BaSiO₃ from the Materials Project", "solid BaTiO₃ from the Materials Project", "solid Ti₅Si₃O (structure by analogy)"], "adds_to_formation_energy_eV": 3.47}, "unpaired_electrons": {"+2": 2, "0": 0, "-2": 0}, "capture_of_a_carrier": {"charge_before": 2, "captures": "electron", "zero_phonon_line_eV": 3.78, "relaxation_energy_eV": 1.5, "mean_phonon_energy_meV": 103, "huang_rhys_factor": null, "classical_barrier_to_nonradiative_capture_eV": null, "emission_peak_if_radiative_eV": 2.28, "emission_width_at_300_K_eV": 0.94}}, "ground_state": {"method": "r²SCAN", "program": "our DFT code", "energy_above_hull_meV_per_atom": 0, "magnetic_order": "none"}, "notes_on_the_results": {"notes": ["Aligned by the mean electrostatic potential, HSE06's valence-band top lies 0.80 eV below r²SCAN's, and its conduction-band bottom 0.70 eV above r²SCAN's, whose gap is 4.36 eV with the supercell's settings. Unless it is said below, a deep level stays put while those edges move, so its depth changes by that edge's shift.", "The formation energies and levels are from single points in our DFT code with r²SCAN, at the same k-point, on the structures that VASP relaxed: the perfect cell's and the defect's at charges of +2, +1, 0, −1 and −2. The elements' energies are our DFT code's too, as the chemical potentials are. The structures, the spins, the orbitals that decide which states count and the relaxation that follows a capture are VASP's. So are r²SCAN's own gap and band edges above, and the energy by which the perfect crystal traps a carrier, which therefore compares only roughly with the energies here.", "The level (+2/0) takes more than one electron at once (negative U), and there the charge +1 lies 0.42 eV higher. The level (0/−2) takes more than one electron at once (negative U), and there the charge −1 lies 0.76 eV higher.", "At a charge of −2, it has 2 Si at 1.80 Å and 2 Ba at 2.61 to 2.68 Å, and one O atom has moved 0.8 Å away from it. At a charge of 0, it has 1 O at 1.49 Å, and one O atom has moved 0.7 Å away from it. At a charge of +2, with two unpaired electrons and 93% of the atoms' spin on two O, it has 1 O at 1.23 Å, and one Ti atom has moved 1.3 Å away from it.", "From its element at 0 K, whatever else that would form, it costs 1.10 eV less.", "At a charge of +2 the defect can capture an electron from the conduction-band bottom, which frees 3.78 eV. The atoms then move, by 5.4 amu^½ Å in mass-weighted distance, and give 1.50 eV to phonons, so the emission peaks at 2.28 eV. Of that relaxation, 0.52 eV is the correction for the cell's size, mostly for the ions' polarisation beyond it. The motion and its forces are only those within the cell. By the forces that set off that motion, the phonons' mean energy is 103 meV. That makes the band 0.93 eV wide at half its height in the cold, and 0.94 eV at 300 K. The classical barrier to capture and the Huang–Rhys factor are too sensitive to the small forces that were left on the initial structure to be given. Any error in HSE06's gap passes into these energies. This capture is at the level (+2/+1), 2.07 eV above the valence-band top and 3.78 eV below the conduction-band bottom. That isn't among the levels above, since the state at a charge of +1 misses being stable by 0.42 eV where it comes nearest. In that state, with one unpaired electron and 92% of the atoms' spin on two O, it has 1 O at 1.34 Å, and one Ti atom has moved 1.0 Å away from it. Stiff modes rule the phonons' mean energy, and far softer ones the atoms' motion, so a Huang–Rhys factor made from that energy couldn't be trusted. The electron is taken from its band's edge, though by this method it first traps itself in this crystal, by 1.14 eV, which would lower the zero-phonon line by as much. In our tests in GaN, this method's emission peaks were 0.15 to 0.9 eV too low.", "O₂ is taken as no richer than at 1000 K and 1 bar, and all else is at 0 K. With the Fermi level less than 0.92 eV above the valence-band top, or less than 1.73 eV below the conduction-band bottom, its energy is below zero, so it would form until it had pushed the Fermi level back."]}, "run_times": {"this_property": ["Our DFT code, r²SCAN single point (26 atoms, 24 k-points): 9 s on 4 vCPUs (Intel Xeon 6975P-C).", "Our DFT code, HSE06 single point with band energies (26 atoms, 16 k-points, bands at 5 k-points): 2.0 min on 16 vCPUs (AMD EPYC).", "Our DFT code, r²SCAN single point with band energies (26 atoms, 54 k-points, bands at 4 k-points): 25 s on 4 vCPUs (Intel Xeon 6975P-C).", "Our DFT code, r²SCAN DFPT Γ-point phonons, permittivity and Born charges with their ground state (26 atoms, 24 k-points, further k-points of its own for the field's response): 98 s on 16 vCPUs (AMD EPYC).", "pydefect, finite-size charge corrections, 19 runs: 2 to 3 s each on 4 vCPUs, summing to 39 s.", "Our DFT code, r²SCAN single point, 6 runs (1 k-point): from 27 s (53 atoms, charged cell) to 41 s (53 atoms, spin-polarised, charged cell) on 4 vCPUs (Intel Xeon), summing to 3.3 min.", "Its runs, timed or not, include those on the perfect crystal, and any on an element, but not those behind its hull of competing phases."]}}